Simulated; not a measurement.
{"formula": "HfTi7N8", "space_group": "Fm-3m", "property": "barrier to an atom's migration", "of": {"atom": "N", "mechanism": "vacancy", "path": "the easiest"}, "method": {"name": "r²SCAN in a supercell, on paths from nudged elastic bands in the learned potential PET-MAD", "program": "The DFT code, with UPET 0.3.1 and ASE 3.30 for the paths"}, "notes": ["The barrier is the least energy, above the lowest form of one isolated vacancy, at which the hops that were found join into an endless path. The energy to make the vacancy, its binding to other defects, and zero-point motion are left out.", "The supercell has 64 atoms and repeats every 8.6 Å, with the crystal's lattice held. The vacancy is neutral, since the crystal is a metal.", "The potential's own values and the size corrections come from structures that the learned potential PET-MAD relaxed and DFT didn't. The potential was trained on r²SCAN.", "Each energy has its own size correction, for the strain between the defect and its periodic copies, which the potential finds in a cell of 256 atoms.", "An element's sites are numbered in the order in which the structure lists them.", "Fixed settings of the search for hops, unless a run says otherwise: BFGS relaxes the defect's forms to 0.015 eV/Å or for 150 steps, whichever comes first. A band starts with 5 to 9 images between its ends, and has springs of 1 eV/Å² and the improved tangent. FIRE moves it to 0.3 eV/Å or for 25 steps, and then, with its top image climbing and looser limits for the others, to 0.04 eV/Å or for 80 steps. A band that passes a resting place is split there. A top image that hasn't settled is then moved on its own, by BFGS. A hop is given up if its ends relax to other places, if over 0.12 eV/Å is left on its top image, or if an atom jumps over 2.2 Å between images. In a larger cell BFGS relaxes each form and saddle to 0.01 eV/Å or for 110 steps, with a saddle kept from moving along its band. Any band still running 120 minutes into the search is stopped, and so is any relaxation at 180 minutes.", "Fixed settings of DFT's correction of a hop: it takes up to 10 quasi-Newton steps, which start from the potential's force constants and move no atom over 0.2 Å. They end once the next is predicted to change the energy by under 0.02 eV, or 0.06 after the last that is allowed, and that change is added. A saddle whose first forces reach 0.15 eV/Å (rms) is also tested by a step off it, if any step is left.", "The values leave out spin–orbit coupling."], "caution": "Some of these results are doubtful; see the notes after them.", "structure": {"cell": {"a": 8.554}, "sites": [["Hf", "4a", 0, 0, 0], ["Ti", "4b", 0.5, 0.5, 0.5], ["Ti", "24d", 0, 0.25, 0.25], ["N", "8c", 0.25, 0.25, 0.25], ["N", "24e", 0.254, 0, 0]], "relaxed_in": "r²SCAN", "starting_structure": "an ordered model of a disordered alloy, made by putting other elements into a structure from the Materials Project or the Crystallography Open Database and relaxing it with the learned potential PET-OMat"}, "values": {"barrier_eV": 3.28, "path_crosses_the_crystal": "in all three directions", "hops_calculated_in_DFT": [{"between": "N1 and N2", "length_Å": 3.02, "direction": "along ⟨110⟩", "saddle_above_the_lowest_form_eV": 3.28}], "energy_above_the_lowest_form_eV": {"N1": 0.0, "N2": 0.25}, "neighbours_of_the_moving_atom": {"at_the_limiting_saddle": "2 Ti at 1.82 Å and 1 Hf at 2.39 Å", "nearest_other_atom_there": "Ti at 2.46 Å", "nearest_Ti_there_had_they_not_moved": "1.51 Å", "nearest_Ti_when_it_is_on_its_lattice_site": "5 at 2.10 to 2.14 Å"}, "size_correction_in_the_barrier_eV": -0.17, "by_the_learned_potential_alone": {"barrier_eV": 3.18, "energies_along_the_limiting_hop_without_size_correction_eV": [0.0, 1.08, 2.72, 3.35, 2.94, 1.33, 0.1], "limiting_hop_bows_by_Å": 0.0}}, "ground_state": {"method": "r²SCAN", "program": "dft", "energy_above_hull_meV_per_atom": 19, "magnetic_order": "none"}, "notes_on_the_results": {"notes": ["As the potential relaxes it, without DFT, the vacancy is lowest at N1. It is 0.10 eV higher at N2.", "On the potential's vacancy and saddle, r²SCAN found forces of 0.16 eV/Å (rms). Relaxing them in r²SCAN moved atoms by up to 0.06 Å. That took 2 steps for the vacancy and 1 step for the saddle.", "The potential's own barrier is rough, as any over 3 eV is, since a potential learns few cells that are so squeezed.", "In the supercell the potential has 3.35 eV for the saddle that limits its own easiest path, and on the same structures, with no atom moved, a second potential, PET-OMat, has 3.24 eV.", "The search follows a limited number of forms and hops, and can miss a lower path. Of 7 candidate hops, 2 were followed to a saddle."]}, "run_times": {"this_property": ["The learned potential PET-MAD, relaxations and nudged elastic bands for a vacancy's hops (63 atoms, at least 2 paths, minima and saddles relaxed again with 255 atoms): 2.4 min on 16 vCPUs (AMD EPYC).", "The learned potential PET-MAD, finite-difference Hessian to precondition DFT's steps, 3 runs (63 atoms): 36 to 49 s each on 4 vCPUs (Intel Xeon), summing to 2.2 min.", "r²SCAN single point, 8 runs (63 atoms, 5×5×5 k-mesh): 19 s to 2.9 min each on 16 vCPUs (AMD EPYC), summing to 9.3 min.", "Together these used 3.3 vCPU-hours."]}}